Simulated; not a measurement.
{"material": "amorphous SiO₂/largely crystalline HfO₂ with an oxide layer of 75% Al and 25% Eu", "family": "dipole layers between amorphous silica and largely crystalline hafnia", "design": {"dopant": "Eu", "codopant": "Al", "share": 75}, "added_cations_1e14_per_cm2": {"Al": 5.44, "Eu": 1.81}, "method": "Learned potentials made this structure. NEP89 quenched the two films, and PET-MAD relaxed them, and then, with every mass set to 25 u, melted the middle of the stack at 5000 K, held it at 3200 K for 4.5 ps, cooled it to 1400 K in 9 ps and then to 100 K, and relaxed it. r²SCAN in VASP at 420 eV (PAW, Γ point, dipole correction) then relaxed it for up to 12 steps, towards 0.12 eV/Å. Atoms tagged 0 stayed where the potentials put them, and those tagged 2 moved as one body. A threshold shift is the vacuum step of a blank, which is the same stack with a layer of HfO₂, less this stack's. The learned potential is poor for open 4f shells, so it melted Y in place of Eu, and only the DFT relaxation tells the two apart. There Eu is trivalent, with its 4f electrons held in the core, so their levels are left out of the gap. Our DFT code has no PAW file of Eu, Gd or Yb with 4f in the core, so VASP calculated these cells. The undoped ones are our DFT code's.", "check_against_measurements": "This method missed its check: for six elements, differences between mean shifts were 0.32 V off, where 0.25 was allowed and predicting no change gives 0.44. That supports a large change's direction, and not its size. The other quantities are unchecked. Measured with Al alone, in other stacks: +40 mV for each 10¹⁴/cm² (Suarez-Segovia et al., IEEE Electron Device Letters), and +0.12 V for 0.56 nm of its oxide (Zheng et al., IEEE Transactions on Electron Devices, 2022). No measured shift was compared for Eu.", "limits": "There is no silicon channel, gate metal or fixed charge, and the layer was put at the interface by hand. The potentials have no explicit long-range electrostatics. PET-MAD's energies favour large dipoles more than r²SCAN's do, so it probably exaggerates differences between layers. The slab's free faces can set its gap. The melt's height is fixed by an assumed volume for each oxide, which the added thickness mostly repeats.", "note": "This is one small glass. Its step scatters from glass to glass by 0.6 to 1.2 V, depending on the layer, so only the mean of many is a prediction. A state's shares are of its weight inside VASP's PAW spheres, and another division would give other shares.", "zero_of_the_shifts": "The blank only adds HfO₂ to HfO₂, which should shift nothing, yet its vacuum step lies 0.26 ± 0.05 V from that of the stack with no layer, for an unknown cause. So the zero of these shifts is unsure by about that much, and those from the blank were mostly more negative than the measured ones.", "threshold_shift_of_all_cells_V": {"mean": 0.061, "standard_error": 0.088, "cells": 125, "mean_from_the_stack_with_no_layer": 0.329}, "r2SCAN": {"vacuum_step_hafnia_less_silica_eV": -2.527, "slab_gap_eV": 3.965, "highest_filled_state_shares": {"O": 0.99, "Si": 0.01, "Hf": 0.0, "Eu": 0.0, "Al": 0.0}, "lowest_empty_state_shares": {"O": 0.13, "Si": 0.0, "Hf": 0.87, "Eu": 0.0, "Al": 0.0}, "threshold_shift_V": 0.882, "largest_force_left_eV_per_angstrom": 0.239, "dopants": {"Al": {"effective_coordination_number": 3.87, "oxygen_bond_angstrom": 1.763, "share_of_its_oxygens_on_Si": 0.42, "share_of_its_oxygens_on_Hf": 0.47}, "Eu": {"effective_coordination_number": 4.97, "oxygen_bond_angstrom": 2.312, "share_of_its_oxygens_on_Si": 0.44, "share_of_its_oxygens_on_Hf": 0.56}}, "Si_O_Si_bridges": 44, "oxygens_on_one_Si": 9, "O_O_bonds": 0}, "structure_from_the_learned_potentials": {"cell_angstrom": [10.5, 10.5, 29.0], "elements": "O O O O O O Si Si Si O O O Si O Si Si Si Si O O O O O Si O O O Si O O Si O O O Si O O O Si O O Si O O O O O Si Si O Si O O O O O Si O O Si O Si O Si Si Si O O Si O O O O Hf Hf O Hf Hf O O Hf O O O Hf O O O O O O O Hf O Hf O O O O O Hf Hf O O O Hf Hf Hf O Hf O Hf O O O Hf O Hf O O O O O Hf O O O O O Hf O O Hf O Hf O O O Hf O O Hf Hf O O Eu O O Al O O O O O Eu O Al Al Al Al O O Al O", "tags": "11001100000011010001100001110101101101101100000100001011100001010101011112222112122221212122212121222122211211112112121221211112221211111111221211111111111111111111", "positions_angstrom": [[0.757, 5.628, 12.304], [3.091, 5.495, 10.893], [2.245, 6.961, 6.152], [9.739, 0.756, 5.365], [10.422, 1.389, 10.716], [8.918, 10.038, 11.679], [4.377, 3.445, 6.933], [8.325, 4.834, 6.713], [2.793, 5.748, 7.08], [3.972, 4.904, 6.301], [1.731, 2.239, 9.003], [9.006, 8.667, 5.693], [6.161, 9.174, 13.975], [5.278, 8.102, 13.16], [6.05, 4.673, 8.941], [7.497, 0.295, 11.697], [5.438, 9.182, 6.769], [8.047, 7.608, 6.49], [8.058, 1.578, 7.136], [2.287, 2.092, 11.576], [4.058, 7.868, 10.705], [2.16, 9.079, 7.902], [0.265, 2.458, 6.942], [9.608, 6.411, 8.724], [4.755, 3.789, 8.493], [6.901, 3.978, 10.175], [2.938, 4.538, 13.441], [10.446, 10.372, 11.279], [3.973, 8.956, 6.094], [1.564, 7.201, 16.297], [6.451, 1.424, 7.013], [6.69, 10.14, 10.482], [3.595, 1.311, 13.78], [10.213, 9.863, 7.572], [10.176, 4.952, 11.287], [0.556, 3.9, 10.458], [1.187, 9.284, 5.495], [5.5, 6.026, 9.618], [3.698, 0.225, 14.973], [9.506, 5.06, 7.826], [9.53, 6.067, 10.289], [2.406, 5.625, 12.395], [5.422, 9.258, 8.412], [1.712, 4.614, 7.552], [3.032, 2.526, 6.819], [6.487, 8.022, 6.363], [5.645, 2.652, 6.301], [3.961, 6.459, 9.892], [9.346, 2.083, 6.276], [3.34, 6.514, 8.392], [2.411, 8.58, 6.366], [6.914, 4.845, 7.56], [6.758, 10.387, 13.11], [8.411, 7.38, 8.099], [0.53, 9.436, 10.068], [7.564, 1.904, 11.65], [1.162, 2.408, 10.491], [0.404, 7.352, 8.495], [8.251, 6.157, 5.776], [1.647, 2.975, 7.574], [6.047, 0.08, 6.21], [3.876, 8.2, 12.284], [5.942, 1.275, 8.546], [7.441, 3.538, 11.67], [10.173, 9.781, 5.951], [5.475, 0.028, 9.483], [8.738, 3.546, 5.792], [4.265, 0.521, 10.405], [0.667, 8.96, 8.516], [6.566, 3.979, 12.954], [0.809, 10.253, 12.628], [3.405, 9.684, 12.534], [3.966, 6.637, 16.562], [2.014, 4.479, 22.103], [9.011, 4.473, 22.109], [0.262, 0.338, 21.811], [0.267, 7.063, 23.204], [8.91, 5.654, 18.114], [5.518, 9.42, 20.003], [7.265, 5.588, 21.824], [9.19, 0.154, 18.293], [7.265, 0.339, 21.818], [5.516, 5.919, 23.635], [0.246, 3.06, 21.62], [3.763, 1.81, 23.204], [9.914, 3.791, 17.704], [2.012, 0.67, 23.621], [5.785, 2.072, 18.616], [5.511, 3.107, 23.588], [1.966, 9.483, 19.84], [2.022, 8.363, 23.567], [3.781, 8.312, 21.616], [0.258, 1.811, 23.203], [6.586, 5.614, 15.56], [3.772, 7.065, 23.203], [0.371, 6.095, 18.368], [9.018, 8.36, 23.581], [7.188, 4.481, 18.035], [2.018, 5.923, 23.627], [2.006, 3.109, 23.57], [5.517, 9.724, 22.099], [0.424, 7.827, 19.535], [9.014, 0.665, 23.629], [3.766, 0.339, 21.809], [5.522, 8.361, 23.579], [7.232, 3.108, 19.524], [7.186, 8.373, 19.349], [5.517, 4.474, 22.112], [5.354, 6.973, 19.119], [3.927, 3.147, 19.464], [1.956, 3.892, 19.718], [5.58, 5.725, 17.494], [5.508, 0.664, 23.627], [7.374, 9.841, 17.95], [2.358, 6.918, 19.344], [7.261, 1.811, 23.211], [5.549, 4.193, 20.093], [9.013, 9.724, 22.102], [0.094, 8.997, 17.861], [9.02, 5.917, 23.633], [3.771, 3.06, 21.622], [7.211, 7.107, 17.56], [3.769, 5.587, 21.819], [2.27, 0.233, 18.062], [0.544, 1.322, 18.224], [3.969, 4.461, 17.91], [3.241, 1.33, 19.202], [9.004, 3.108, 23.587], [7.259, 3.058, 21.626], [2.015, 9.729, 22.096], [9.001, 9.522, 19.982], [0.263, 5.585, 21.818], [3.85, 8.249, 19.519], [10.246, 9.217, 15.158], [0.072, 3.0, 19.441], [9.033, 4.331, 19.98], [8.544, 1.394, 16.741], [7.237, 8.43, 14.875], [2.168, 5.557, 17.494], [0.712, 1.42, 15.08], [0.261, 8.31, 21.618], [7.269, 7.065, 23.21], [9.937, 2.677, 15.985], [7.271, 8.309, 21.621], [3.537, 1.072, 16.39], [3.324, 3.226, 14.988], [5.192, 10.015, 15.118], [9.281, 6.702, 16.251], [3.047, 8.106, 16.161], [1.704, 4.073, 16.311], [8.902, 7.074, 19.535], [5.645, 2.972, 15.516], [8.557, 3.575, 15.022], [2.553, 9.54, 15.1], [6.254, 1.187, 16.691], [8.836, 1.762, 19.524], [7.606, 7.051, 15.789], [3.378, 0.794, 11.892], [10.495, 7.994, 16.282], [0.76, 10.311, 14.344], [2.854, 7.116, 12.94], [8.924, 4.188, 11.952], [6.865, 4.012, 14.68], [3.429, 9.064, 17.635]]}, "structure_after_r2SCAN": {"cell_angstrom": [10.5, 10.5, 29.0], "elements": "O O O O O O Si Si Si O O O Si O Si Si Si Si O O O O O Si O O O Si O O Si O O O Si O O O Si O O Si O O O O O Si Si O Si O O O O O Si O O Si O Si O Si Si Si O O Si O O O O Hf Hf O Hf Hf O O Hf O O O Hf O O O O O O O Hf O Hf O O O O O Hf Hf O O O Hf Hf Hf O Hf O Hf O O O Hf O Hf O O O O O Hf O O O O O Hf O O Hf O Hf O O O Hf O O Hf Hf O O Eu O O Al O O O O O Eu O Al Al Al Al O O Al O", "tags": "11001100000011010001100001110101101101101100000100001011100001010101011112222112122221212122212121222122211211112112121221211112221211111111221211111111111111111111", "positions_angstrom": [[0.737, 5.68, 12.312], [3.061, 5.503, 10.903], [2.245, 6.961, 6.152], [9.739, 0.756, 5.365], [10.411, 1.439, 10.684], [8.996, 10.073, 11.717], [4.377, 3.445, 6.933], [8.325, 4.834, 6.713], [2.793, 5.748, 7.08], [3.972, 4.904, 6.301], [1.731, 2.239, 9.003], [9.006, 8.667, 5.693], [6.217, 8.998, 13.741], [5.447, 7.936, 12.808], [6.05, 4.673, 8.941], [7.546, 0.286, 11.662], [5.438, 9.182, 6.769], [8.047, 7.608, 6.49], [8.058, 1.578, 7.136], [2.289, 2.136, 11.521], [3.916, 7.89, 10.628], [2.16, 9.079, 7.902], [0.265, 2.458, 6.942], [9.608, 6.411, 8.724], [4.755, 3.789, 8.493], [6.983, 3.932, 10.061], [2.89, 4.519, 13.419], [10.486, 10.417, 11.202], [3.973, 8.956, 6.094], [1.356, 6.842, 15.886], [6.451, 1.424, 7.013], [6.724, 10.142, 10.454], [3.597, 1.22, 13.541], [10.213, 9.863, 7.572], [10.162, 4.993, 11.285], [0.562, 3.959, 10.45], [1.187, 9.284, 5.495], [5.478, 5.99, 9.688], [3.602, -0.136, 14.453], [9.506, 5.06, 7.826], [9.517, 6.107, 10.296], [2.385, 5.618, 12.4], [5.422, 9.258, 8.412], [1.712, 4.614, 7.552], [3.032, 2.526, 6.819], [6.487, 8.022, 6.363], [5.645, 2.652, 6.301], [3.93, 6.437, 9.879], [9.346, 2.083, 6.276], [3.34, 6.514, 8.392], [2.411, 8.58, 6.366], [6.914, 4.845, 7.56], [6.797, 10.337, 13.062], [8.411, 7.38, 8.099], [0.529, 9.448, 10.036], [7.632, 1.882, 11.602], [1.15, 2.465, 10.466], [0.404, 7.352, 8.495], [8.251, 6.157, 5.776], [1.647, 2.975, 7.574], [6.047, 0.08, 6.21], [3.943, 8.113, 12.213], [5.942, 1.275, 8.546], [7.461, 3.508, 11.561], [10.173, 9.781, 5.951], [5.482, 0.014, 9.467], [8.738, 3.546, 5.792], [4.228, 0.399, 10.39], [0.667, 8.96, 8.516], [6.46, 3.919, 12.74], [1.038, 10.266, 12.42], [3.581, 9.628, 12.653], [3.751, 6.285, 16.183], [1.8, 4.195, 21.603], [8.797, 4.189, 21.609], [0.048, 0.054, 21.312], [0.053, 6.778, 22.705], [8.705, 5.366, 17.736], [5.311, 9.132, 19.523], [7.051, 5.304, 21.324], [9.033, -0.117, 17.825], [7.051, 0.055, 21.318], [5.302, 5.635, 23.136], [0.032, 2.775, 21.12], [3.549, 1.526, 22.704], [9.661, 3.5, 17.343], [1.798, 0.386, 23.122], [5.573, 1.767, 18.231], [5.297, 2.823, 23.089], [1.757, 9.183, 19.365], [1.808, 8.078, 23.068], [3.567, 8.028, 21.116], [0.044, 1.527, 22.704], [6.373, 5.393, 15.23], [3.558, 6.781, 22.704], [0.15, 5.803, 17.975], [8.804, 8.076, 23.082], [6.997, 4.189, 17.602], [1.804, 5.639, 23.128], [1.792, 2.825, 23.07], [5.304, 9.44, 21.6], [0.22, 7.573, 19.056], [8.8, 0.38, 23.129], [3.553, 0.055, 21.31], [5.308, 8.077, 23.079], [7.036, 2.82, 19.057], [6.998, 8.101, 18.893], [5.303, 4.19, 21.612], [5.113, 6.685, 18.688], [3.734, 2.805, 18.982], [1.762, 3.616, 19.232], [5.362, 5.405, 17.134], [5.295, 0.38, 23.127], [7.223, 9.543, 17.518], [2.158, 6.626, 18.873], [7.047, 1.527, 22.711], [5.327, 3.931, 19.586], [8.799, 9.44, 21.602], [-0.108, 8.702, 17.349], [8.806, 5.633, 23.133], [3.557, 2.776, 21.123], [7.005, 6.803, 17.209], [3.555, 5.302, 21.319], [2.085, -0.052, 17.427], [0.362, 1.031, 17.842], [3.739, 4.056, 17.37], [3.016, 1.03, 18.619], [8.791, 2.824, 23.087], [7.045, 2.773, 21.126], [1.802, 9.444, 21.596], [8.838, 9.24, 19.514], [0.05, 5.301, 21.318], [3.631, 7.978, 19.035], [10.131, 8.812, 14.598], [-0.13, 2.678, 18.998], [8.812, 4.044, 19.544], [8.438, 1.126, 16.316], [7.254, 8.25, 14.661], [1.918, 5.242, 17.135], [0.617, 1.03, 14.954], [0.047, 8.026, 21.119], [7.056, 6.78, 22.711], [9.87, 2.466, 15.634], [7.057, 8.025, 21.121], [3.453, 0.707, 15.962], [3.301, 3.024, 14.863], [5.078, 9.658, 14.812], [9.085, 6.374, 15.88], [2.841, 7.738, 15.718], [1.354, 3.729, 15.992], [8.71, 6.813, 19.118], [5.598, 2.748, 15.254], [8.472, 3.377, 14.709], [2.35, 9.281, 14.8], [6.114, 0.827, 16.281], [8.619, 1.476, 19.065], [7.428, 6.774, 15.466], [3.272, 0.745, 11.795], [10.296, 7.651, 15.802], [0.72, 10.0, 14.105], [2.918, 7.1, 12.982], [8.912, 4.198, 11.914], [6.772, 3.808, 14.441], [3.209, 8.73, 17.176]]}, "run_times": ["melt and quench of 2 cells with the learned potential PET-MAD, 64 runs (164 atoms): 3,118 to 6,490 s each on 4 vCPUs (AMD EPYC).", "r²SCAN relaxation in VASP, 128 runs (164 atoms): 824 to 10,440 s each on 16 vCPUs (AMD EPYC, Intel Xeon).", "HSE06 single point in VASP, 4 runs (164 atoms): 1,146 to 2,116 s each on 16 vCPUs (AMD EPYC)."]}